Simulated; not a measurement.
{"formula": "Sc2Se3", "space_group": "Fddd", "property": "core-level shift in X-ray photoemission", "of": {"line": "Sc 2p", "reference": "scandium, in space group 194"}, "method": {"name": "r²SCAN without spin–orbit coupling, with a core electron taken out of one atom in a supercell of 60 atoms, and the valence electrons relaxed (ΔSCF). Our own script subtracts the reference crystal's result", "program": "VASP 6.6.1, with our DFT code and pydefect 0.10.1 for a charged supercell's images", "known_error": "In our tests on 31 lines of mostly covalent crystals with a gap and no oxygen or halogen, it missed the measured shifts by 0.3 eV on average, usually too high, and by about 0.9 in diamond, AlN and ZnS, while in ionic oxides most shifts were about 1 eV too high."}, "notes": ["The hole leaves the supercell charged. The screening part includes a correction of +0.22 eV for its periodic images, with the electrons' permittivity of 8.3 to 8.5 that our DFT code gives in r²SCAN.", "Counted from the valence band's top, as the known error's measurements of such crystals are too, a shift tells as much of that top as of the atom's charge. Counted from the Fermi level, as most spectra are, the line would lie higher by up to that top's real distance from the conduction band. The top is r²SCAN's, whose error differs between kinds of state, so a small shift between two crystals with unlike tops may be the functional's.", "The sites of Sc are numbered as the structure lists them, and a value without a site is the mean over its atoms.", "A positive shift is a higher binding energy than the reference's. The initial-state part is from the level's depth in the ground state, and the screening part is positive where the hole is screened less well than in the reference. Satellites, vibrations and surfaces are left out.", "The level's depth is from the crystal's own cell, and the screening part from two runs of the supercell with the same settings, with the hole and without. There the hole's atom is a species of its own, and the others may have softer PAW files.", "The reference was calculated at its measured structure."], "values": {"binding_energy_from_the_valence_band_top_eV": 399.69, "binding_energy_shift_eV": 1.39, "initial_state_part_eV": 0.33, "screening_part_eV": 1.06, "binding_energy_from_the_valence_band_top_by_site_eV": {"Sc1": 399.61, "Sc2": 399.77}, "binding_energy_shift_by_site_eV": {"Sc1": 1.31, "Sc2": 1.47}, "initial_state_part_by_site_eV": {"Sc1": 0.22, "Sc2": 0.44}, "screening_part_by_site_eV": {"Sc1": 1.09, "Sc2": 1.03}, "counted_from": "the valence band's top", "reference_counted_from": "the Fermi level"}, "structure": {"origin_choice": 2, "cell": {"a": 7.724, "b": 10.88, "c": 23.077}, "sites": [["Sc", "16g", 0.125, 0.125, 0.042], ["Sc", "16g", 0.125, 0.125, 0.3762], ["Se", "16e", 0.3704, 0.125, 0.125], ["Se", "32h", 0.1198, 0.3722, 0.2066]], "relaxed_in": "r²SCAN", "starting_structure": "a calculated one from the Materials Project"}, "ground_state": {"method": "r²SCAN", "program": "our DFT code", "energy_above_hull_meV_per_atom": 0, "magnetic_order": "none"}, "notes_on_the_results": {"notes": ["The remaining notes are on the crystal's structure and ground state.", "At its size, the gap in r²SCAN is typically 20 to 40% too narrow, by our tests, and can be under half the real one."]}, "run_times": {"this_property": ["Our DFT code, r²SCAN DFPT permittivity and Born charges with their ground state (20 atoms, 96 k-points, further k-points of its own for the field's response): 72 s on 16 vCPUs (AMD EPYC).", "pydefect, image-charge correction: 2 s on 4 vCPUs (AMD EPYC).", "Its runs, timed or not, include those on its reference."]}}